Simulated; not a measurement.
{"material": "amorphous SiO₂/largely crystalline HfO₂ with an oxide layer of 75% Sn and 25% Tc", "family": "dipole layers between amorphous silica and largely crystalline hafnia", "design": {"dopant": "Tc", "codopant": "Sn", "share": 75}, "added_cations_1e14_per_cm2": {"Sn": 5.44, "Tc": 1.81}, "method": "Learned potentials made this structure. NEP89 quenched the two films, and PET-MAD relaxed them, and then, with every mass set to 25 u, melted the middle of the stack at 5000 K, held it at 3200 K for 4.5 ps, cooled it to 1400 K in 9 ps and then to 100 K, and relaxed it. r²SCAN at 500 eV (PAW, Γ point, dipole correction) then relaxed it for up to 12 steps, towards 0.12 eV/Å. Atoms tagged 0 stayed where the potentials put them, and those tagged 2 moved as one body. The undoped stacks' and crystalline oxides' values were calculated beforehand in the DFT code, with the same PAW files. A threshold shift is the vacuum step of a blank, which is the same stack with a layer of HfO₂, less this stack's. In trials with Tc alone, no chain of bonds joined the silica to the hafnia in 8 of 11 cells. The shift of such a cell is that of two separate faces with the oxide between them, and not of a bonded gate stack.", "check_against_measurements": "This method missed its check: for six elements, differences between mean shifts were 0.32 V off, where 0.25 was allowed and predicting no change gives 0.44. That supports a large change's direction, and not its size. The other quantities are unchecked. No measured shift was compared for Sn. No measured shift was compared for Tc.", "limits": "There is no silicon channel, gate metal or fixed charge, and the layer was put at the interface by hand. The potentials have no explicit long-range electrostatics. PET-MAD's energies favour large dipoles more than r²SCAN's do, so it probably exaggerates differences between layers. The slab's free faces can set its gap. The melt's height is fixed by an assumed volume for each oxide, which the added thickness mostly repeats.", "note": "This is one small glass. Its step scatters from glass to glass by 0.6 to 1.2 V, depending on the layer, so only the mean of many is a prediction. A state's shares are as the DFT code divides it among the atoms, and another division would give other shares.", "zero_of_the_shifts": "The blank only adds HfO₂ to HfO₂, which should shift nothing, yet its vacuum step lies 0.26 ± 0.05 V from that of the stack with no layer, for an unknown cause. So the zero of these shifts is unsure by about that much, and those from the blank were mostly more negative than the measured ones.", "threshold_shift_of_all_cells_V": {"mean": 0.016, "standard_error": 0.079, "cells": 110, "mean_from_the_stack_with_no_layer": 0.303}, "left_out_of_the_mean_because": "the gap was under 0.2 eV", "r2SCAN": {"vacuum_step_hafnia_less_silica_eV": -1.472, "slab_gap_eV": 0.01, "highest_filled_state_shares": {"Si": 0.04, "O": 0.96, "Hf": 0.0, "Sn": 0.0, "Tc": 0.0}, "lowest_empty_state_shares": {"Si": 0.0, "O": 0.42, "Hf": 0.03, "Sn": 0.0, "Tc": 0.55}, "threshold_shift_V": 0.053, "largest_force_left_eV_per_angstrom": 0.118, "dopants": {"Sn": {"effective_coordination_number": 4.42, "oxygen_bond_angstrom": 1.995, "share_of_its_oxygens_on_Si": 0.5, "share_of_its_oxygens_on_Hf": 0.58}, "Tc": {"effective_coordination_number": 4.38, "oxygen_bond_angstrom": 1.787, "share_of_its_oxygens_on_Si": 0.0, "share_of_its_oxygens_on_Hf": 0.67}}, "Si_O_Si_bridges": 40, "oxygens_on_one_Si": 17, "O_O_bonds": 0}, "structure_from_the_learned_potentials": {"cell_angstrom": [10.5, 10.5, 30.0], "elements": "Si O O Si Si Si Si O O Si Si O Si O O O O O O Si O O Si O O O O Si O Si O Si O O O O O O Si O O O Si O Si O Si Si O Si O Si Si O O Si O O O O O O O Si O Si O O O O O O O O O Hf Hf Hf O O O Hf O Hf O Hf O Hf Hf Hf O O O Hf O O Hf Hf O O Hf Hf O O O Hf O O Hf O O Hf O O O O O Hf Hf O O Hf O O Hf O O Hf Hf O O O O O O O O O O O Hf O O O O O O O Sn O O O O Sn O Tc O O Sn O Sn O O O O O Tc Sn Sn O O", "tags": "000110000011010101110110011001011111011101001111100011011110010010101010121212222212222122112112112121211122111211212122112212222111211211211122111111111111111111111111111", "positions_angstrom": [[0.76, 0.581, 5.906], [4.452, 4.374, 8.072], [8.65, 3.185, 6.795], [3.093, 5.285, 11.329], [9.133, 3.732, 10.443], [4.683, 7.5, 6.605], [5.706, 1.906, 5.998], [0.191, 9.733, 6.613], [2.17, 0.05, 5.253], [8.631, 1.666, 6.206], [6.022, 8.562, 9.884], [2.716, 6.329, 10.148], [9.533, 9.768, 7.755], [5.777, 1.165, 10.021], [4.379, 6.017, 5.992], [4.528, 10.191, 15.977], [1.183, 1.844, 6.831], [9.732, 9.635, 18.69], [9.038, 4.76, 11.757], [6.648, 2.006, 11.03], [5.341, 3.475, 5.734], [5.615, 9.684, 8.794], [7.507, 3.992, 15.713], [3.704, 10.429, 7.508], [3.813, 7.754, 7.961], [3.016, 1.709, 12.161], [2.12, 8.782, 9.595], [9.352, 4.511, 7.399], [2.787, 3.875, 6.095], [9.093, 4.918, 13.386], [4.206, 8.718, 5.615], [6.56, 10.193, 12.459], [10.224, 9.802, 9.24], [7.447, 5.378, 16.63], [6.993, 9.412, 13.806], [4.163, 2.578, 14.287], [7.197, 1.58, 5.456], [7.48, 0.974, 12.025], [3.582, 3.366, 9.099], [6.678, 9.122, 11.255], [8.646, 0.603, 7.448], [1.92, 7.453, 14.12], [1.56, 3.396, 7.042], [2.054, 3.38, 8.588], [3.31, 7.697, 9.495], [3.734, 4.014, 10.571], [0.784, 9.284, 10.353], [9.496, 9.822, 15.373], [0.212, 8.094, 11.312], [7.62, 7.162, 7.754], [9.89, 1.242, 5.213], [4.726, 0.668, 8.538], [4.517, 1.881, 12.866], [1.432, 7.075, 19.012], [8.622, 8.436, 7.751], [1.899, 0.583, 12.645], [6.967, 7.323, 9.276], [3.674, 1.76, 9.201], [4.605, 7.955, 10.42], [9.582, 4.357, 8.995], [0.354, 4.46, 6.764], [5.608, 2.774, 12.071], [4.675, 0.869, 5.279], [4.265, 4.461, 6.448], [7.676, 3.051, 10.329], [3.661, 10.243, 5.883], [1.701, 4.869, 12.077], [8.454, 5.859, 7.17], [10.3, 2.701, 10.883], [5.608, 1.663, 7.615], [8.971, 3.605, 16.504], [6.298, 7.531, 6.867], [2.639, 8.362, 21.116], [6.596, 1.54, 24.785], [2.507, 4.945, 15.623], [5.158, 1.539, 23.259], [9.331, 10.256, 20.637], [10.414, 5.034, 23.255], [6.27, 10.288, 22.972], [9.041, 5.033, 24.723], [3.745, 6.794, 22.78], [10.408, 1.538, 23.256], [4.12, 2.453, 17.887], [5.156, 8.54, 23.265], [3.743, 10.292, 22.777], [7.744, 10.287, 24.357], [9.003, 3.279, 22.772], [7.05, 3.556, 20.679], [7.746, 6.786, 24.357], [7.747, 3.284, 24.355], [9.671, 7.141, 17.716], [9.404, 6.451, 13.753], [3.785, 8.544, 24.737], [8.964, 5.272, 18.059], [2.988, 5.254, 20.52], [8.996, 6.789, 22.773], [2.855, 9.193, 15.395], [8.097, 8.355, 18.099], [1.344, 8.539, 24.784], [6.257, 7.909, 17.122], [2.494, 6.789, 24.362], [4.152, 3.838, 19.773], [6.279, 3.287, 22.964], [9.559, 0.918, 15.642], [2.373, 7.648, 16.766], [0.35, 3.176, 19.98], [1.03, 3.286, 22.964], [6.602, 5.035, 24.785], [4.188, 3.414, 16.056], [8.821, 3.935, 19.613], [5.443, 2.18, 20.519], [2.495, 3.286, 24.358], [7.752, 1.453, 20.661], [4.207, 7.678, 18.866], [1.023, 6.788, 22.971], [10.39, 1.493, 21.005], [1.021, 10.29, 22.971], [1.647, 6.506, 20.912], [2.491, 10.29, 24.361], [9.037, 8.539, 24.727], [7.418, 9.641, 19.718], [5.761, 5.945, 17.685], [3.786, 1.539, 24.733], [3.752, 3.285, 22.776], [2.452, 1.373, 18.152], [6.271, 6.79, 22.974], [1.35, 5.036, 24.784], [10.408, 8.539, 23.257], [5.163, 5.036, 23.26], [4.983, 5.39, 15.782], [6.777, 1.295, 18.002], [10.313, 8.647, 21.155], [8.993, 10.289, 22.77], [5.508, 4.756, 21.163], [0.319, 4.989, 21.073], [6.597, 8.538, 24.787], [0.388, 1.951, 18.248], [6.135, 4.23, 18.877], [1.344, 1.542, 24.786], [1.99, 10.329, 16.882], [0.932, 8.809, 17.912], [0.498, 4.648, 18.051], [3.79, 5.038, 24.729], [9.037, 1.533, 24.73], [7.482, 6.553, 18.876], [9.685, 9.443, 13.806], [4.713, 10.491, 19.364], [3.828, 5.073, 18.069], [3.558, 6.213, 14.405], [8.099, 9.325, 16.194], [6.251, 3.074, 15.994], [2.08, 2.494, 16.368], [5.094, 0.346, 12.882], [0.103, 2.439, 16.245], [0.17, 8.933, 16.037], [3.845, 8.917, 19.972], [7.756, 4.396, 14.168], [0.877, 1.54, 13.481], [0.184, 7.846, 13.249], [10.258, 3.908, 13.98], [0.837, 3.186, 12.457], [5.172, 8.717, 21.083], [2.406, 9.978, 13.652], [4.455, 7.944, 14.773], [1.21, 0.017, 11.316], [2.34, 9.949, 19.23], [6.409, 0.785, 19.511], [6.054, 9.075, 15.472], [2.041, 5.803, 17.46], [4.047, 5.761, 12.564], [2.339, 2.721, 19.804]]}, "structure_after_r2SCAN": {"cell_angstrom": [10.5, 10.5, 30.0], "elements": "Si O O Si Si Si Si O O Si Si O Si O O O O O O Si O O Si O O O O Si O Si O Si O O O O O O Si O O O Si O Si O Si Si O Si O Si Si O O Si O O O O O O O Si O Si O O O O O O O O O Hf Hf Hf O O O Hf O Hf O Hf O Hf Hf Hf O O O Hf O O Hf Hf O O Hf Hf O O O Hf O O Hf O O Hf O O O O O Hf Hf O O Hf O O Hf O O Hf Hf O O O O O O O O O O O Hf O O O O O O O Sn O O O O Sn O Tc O O Sn O Sn O O O O O Tc Sn Sn O O", "tags": "000110000011010101110110011001011111011101001111100011011110010010101010121212222212222122112112112121211122111211212122112212222111211211211122111111111111111111111111111", "positions_angstrom": [[0.76, 0.581, 5.906], [4.452, 4.374, 8.072], [8.65, 3.185, 6.795], [3.167, 5.305, 11.272], [9.194, 3.725, 10.429], [4.683, 7.5, 6.605], [5.706, 1.906, 5.998], [0.191, 9.733, 6.613], [2.17, 0.05, 5.253], [8.631, 1.666, 6.206], [6.026, 8.531, 9.863], [2.734, 6.327, 10.093], [9.533, 9.768, 7.755], [5.788, 1.153, 9.999], [4.379, 6.017, 5.992], [4.567, 10.121, 15.877], [1.183, 1.844, 6.831], [9.782, 9.554, 18.389], [9.145, 4.789, 11.695], [6.717, 1.998, 10.995], [5.341, 3.475, 5.734], [5.629, 9.704, 8.796], [7.557, 3.895, 15.528], [3.704, 10.429, 7.508], [3.813, 7.754, 7.961], [3.075, 1.63, 11.983], [2.15, 8.834, 9.59], [9.352, 4.511, 7.399], [2.787, 3.875, 6.095], [9.179, 4.917, 13.321], [4.206, 8.718, 5.615], [6.619, 10.159, 12.385], [10.213, 9.799, 9.228], [7.504, 5.289, 16.424], [7.059, 9.381, 13.715], [4.141, 2.521, 14.125], [7.197, 1.58, 5.456], [7.536, 0.938, 11.942], [3.584, 3.374, 9.081], [6.746, 9.096, 11.184], [8.646, 0.603, 7.448], [2.041, 7.412, 13.908], [1.56, 3.396, 7.042], [2.054, 3.38, 8.588], [3.304, 7.72, 9.486], [3.75, 3.994, 10.55], [0.778, 9.282, 10.323], [9.53, 9.765, 15.16], [0.265, 8.044, 11.241], [7.62, 7.162, 7.754], [9.89, 1.242, 5.213], [4.726, 0.668, 8.538], [4.538, 1.82, 12.735], [1.484, 6.959, 18.731], [8.622, 8.436, 7.751], [1.927, 0.581, 12.537], [6.944, 7.289, 9.262], [3.696, 1.76, 9.225], [4.596, 7.996, 10.414], [9.582, 4.357, 8.995], [0.354, 4.46, 6.764], [5.646, 2.744, 11.99], [4.675, 0.869, 5.279], [4.265, 4.461, 6.448], [7.74, 3.034, 10.316], [3.661, 10.243, 5.883], [1.814, 4.904, 12.101], [8.454, 5.859, 7.17], [10.378, 2.706, 10.856], [5.608, 1.663, 7.615], [9.008, 3.494, 16.314], [6.298, 7.531, 6.867], [2.713, 8.21, 20.851], [6.666, 1.421, 24.45], [2.577, 4.874, 15.385], [5.228, 1.42, 22.924], [9.43, 10.145, 20.335], [10.484, 4.915, 22.92], [6.341, 10.169, 22.637], [9.111, 4.914, 24.388], [3.815, 6.675, 22.445], [10.478, 1.419, 22.921], [4.203, 2.326, 17.685], [5.226, 8.421, 22.93], [3.813, 10.173, 22.442], [7.814, 10.168, 24.022], [9.073, 3.16, 22.437], [7.148, 3.462, 20.397], [7.816, 6.668, 24.022], [7.817, 3.165, 24.02], [9.747, 7.046, 17.445], [9.503, 6.43, 13.732], [3.855, 8.425, 24.402], [9.042, 5.164, 17.825], [2.999, 5.092, 20.217], [9.067, 6.67, 22.438], [2.924, 9.123, 15.197], [8.178, 8.228, 17.865], [1.414, 8.42, 24.449], [6.334, 7.808, 16.936], [2.564, 6.67, 24.027], [4.205, 3.685, 19.535], [6.35, 3.168, 22.629], [9.627, 0.844, 15.477], [2.429, 7.547, 16.511], [0.438, 3.052, 19.715], [1.1, 3.167, 22.629], [6.672, 4.916, 24.45], [4.232, 3.354, 15.89], [8.902, 3.818, 19.353], [5.555, 2.029, 20.255], [2.566, 3.168, 24.023], [7.856, 1.374, 20.262], [4.236, 7.557, 18.567], [1.093, 6.67, 22.636], [10.468, 1.359, 20.707], [1.091, 10.171, 22.636], [1.688, 6.372, 20.612], [2.562, 10.171, 24.026], [9.107, 8.42, 24.392], [7.468, 9.527, 19.472], [5.829, 5.845, 17.493], [3.857, 1.42, 24.398], [3.822, 3.166, 22.441], [2.528, 1.253, 17.906], [6.342, 6.671, 22.639], [1.42, 4.917, 24.449], [10.478, 8.42, 22.922], [5.233, 4.917, 22.925], [5.049, 5.343, 15.594], [6.825, 1.06, 17.669], [10.416, 8.525, 20.806], [9.063, 10.17, 22.435], [5.561, 4.644, 20.848], [0.35, 4.886, 20.757], [6.667, 8.419, 24.452], [0.451, 1.851, 18.001], [6.219, 4.087, 18.613], [1.414, 1.423, 24.451], [1.967, 10.236, 16.634], [0.951, 8.672, 17.626], [0.575, 4.523, 17.769], [3.86, 4.919, 24.394], [9.107, 1.414, 24.395], [7.576, 6.434, 18.663], [9.691, 9.446, 13.576], [4.793, 10.394, 19.119], [3.887, 4.92, 17.816], [3.661, 6.176, 14.252], [8.164, 9.257, 16.023], [6.282, 3.0, 15.783], [2.167, 2.433, 16.181], [5.151, 0.304, 12.784], [0.186, 2.383, 16.006], [0.21, 8.791, 15.727], [3.888, 8.767, 19.712], [7.823, 4.335, 13.996], [1.018, 1.592, 13.445], [0.254, 7.839, 13.182], [10.348, 3.903, 13.923], [0.937, 3.221, 12.398], [5.263, 8.544, 20.752], [2.434, 9.939, 13.492], [4.553, 7.916, 14.576], [1.124, 0.048, 11.271], [2.45, 9.796, 18.933], [6.483, 0.635, 19.221], [6.097, 9.025, 15.348], [2.115, 5.691, 17.214], [4.198, 5.78, 12.423], [2.415, 2.538, 19.573]]}, "run_times": ["melt and quench of 2 cells with the learned potential PET-MAD, 64 runs (171 atoms): 4,347 to 7,940 s each on 4 vCPUs (AMD EPYC).", "r²SCAN relaxation, 126 runs (171 atoms): 133 to 1,594 s each on 16 vCPUs (AMD EPYC, Intel Xeon).", "HSE06 single point, 4 runs (171 atoms): 742 to 1,314 s each on 16 vCPUs (AMD EPYC)."]}